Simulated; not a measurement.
{"step": "H2O* + F* → HF* + OH*", "face": "η₂-CuAl(001)", "about": "Part of a network of reactions for the thermal atomic layer deposition of CuAl on itself. The slab was cut from the crystal at rev-vdW-DF2's lattice (a = 12.064, b = 4.085, c = 6.914 Å), and is 11.3 Å thick, with its lowest 70% of atoms held and Al and Cu outermost. That cell is monoclinic, with β = 124.9°. In rev-vdW-DF2 it had the lowest surface energy of 43 endings of 6 low-index faces that aren't polar, each in its smallest cell, at chemical potentials midway between those of the film's equilibria with its two neighbouring solids. In rev-vdW-DF2's tests of this slab with Cl, CO and an adatom, a finer k-mesh than the energies' moved an energy of adsorption by up to 0.02 eV (1.6%), a wider cell (where the site was the same) by 0.01 eV (1.1%), and more held layers by 0.05 eV (3.6%), where the percentages are of those energies' mean size. The film is taken to be this form of the crystal, though it may grow in another, or be amorphous.", "method": "Plane-wave PAW DFT in our DFT code. rev-vdW-DF2 made the structures and vibrations, from starts that learned potentials proposed, and r²SCAN+rVV10, optB88-vdW and RPBE are single points on those structures. optB88-vdW is close kin to rev-vdW-DF2, so their agreement shows little, and RPBE has no dispersion, so it binds large fragments too weakly. A star marks what is adsorbed. Each fragment is alone in its cell on a clean face, where a film that grows is crowded and rough. Energies are electronic, with no zero-point energy unless they say so. The slab is Al60Cu55, with its lowest 80 atoms held, in a cell of 1.23 nm² by 30 Å, with a dipole correction. Its k-mesh is 2×2 shifted for structures and 3×3 shifted for energies, which are extrapolated from a Gaussian smearing of 0.2 eV. Each energy had a search for lower electronic states. rev-vdW-DF2's also tested for a magnet, and the other methods have spin only where it found one. Wavenumbers are with the slab held still, so by the reduced mass the stretch of a bond to one of its atoms is too low, by up to about half where that atom is much the lighter. Reactants and products are each at their lowest found, and apart, from runs that aren't among those timed here. Atoms count as bonded within 1.22 times the sum of their covalent radii plus 0.1 Å, and hollows of different stacking aren't told apart.", "search": "The learned potential PET-MAD began 18 scans and 40 guesses with the bonds half made, and refined the lowest, which it also tried at 24 other places. Another learned potential climbed from 32 copies of the lowest tops. DFT tried 3 of the lowest paths, and a lower one may exist. Moves between sites and conformers are taken to be faster than the step. One calculator jumped between all these structures, which is the likely cause of any warning on its trajectory's energy.", "known_errors": ["Against 15 barriers of small molecules on Ru, Rh, Ir and NiAl, derived from measurements (three are those of functionals that match molecular beams, one of them RPBE), the mean absolute error was 0.41 eV (46% of the mean size) in rev-vdW-DF2, 0.50 (55%) in r²SCAN+rVV10, 0.35 (39%) in optB88-vdW and 0.16 (18%) in RPBE. On average rev-vdW-DF2 put the 7 from the gas 0.56 eV (77%) too low, the 5 splittings on the surface 0.29 eV (31%) too low and the 3 recombinations 0.28 eV (22%) too high. In rev-vdW-DF2, 29 differences between them of over 0.2 eV (0.87 on average) were 58% off, and 86% had the right sign. So rev-vdW-DF2 missed our pass mark (0.2 eV and 25%, with differences under 50% off and 85% right in sign). RPBE met it. Trends between faces are barely tested. No measured case had a halogen, a precursor or a large ligand, or was on Mo or a silicide.", "A random 162 steps were searched again on PET-MAD alone, about three times as hard and from another seed. In rev-vdW-DF2 its top was over 0.1 eV lower (about 14% of a typical barrier) in 24, and that much higher in 11. Only 10 of the lower ones were converged saddles that lead to the products, and those were at most 0.5 eV lower.", "As a test of the program alone, VASP made r²SCAN+rVV10 single points on the same structures for 1099 steps of smaller fragments without spin. Its barriers differed from our DFT code's by a mean 0.004 eV (0.6% of their mean size), and by at most 0.03."], "outcome": "The top is a saddle that was converged on DFT's forces, with a negative curvature along its mode. DFT relaxations from its two sides gave the structures before and after it. Those could stop at 0.05 eV/Å, so either may be a shelf and no true minimum.", "top_above_the_reactants_eV": {"rev-vdW-DF2": 1.11, "r²SCAN+rVV10": 1.17, "optB88-vdW": 1.11, "RPBE": 1.13, "range": "0.06 eV, 5% of their mean size (0.06 eV without RPBE)"}, "reaction_energy_eV": {"rev-vdW-DF2": 0.82, "r²SCAN+rVV10": 0.93, "optB88-vdW": 0.83, "RPBE": 0.91, "range": "0.11 eV, 13% of their mean size (0.11 eV without RPBE)", "signs": "agree"}, "rates": {"about": "By transition-state theory, at kT/h over the highest in free energy of the top and the two sides, with no tunnelling, diffusion or count of equivalent paths. Where two fragments meet, a constant is per site, and is to be multiplied by both coverages. The adsorbate's atoms vibrate harmonically on a rigid slab, with imaginary modes and those under 50 cm⁻¹ raised to that, which understates the entropy of what is loosely bound.", "°C": [200, 300, 400], "forward": {"rev-vdW-DF2_zero_point_change_to_the_top_eV": -0.1, "rev-vdW-DF2_prefactor_over_the_top_at_300_°C_per_s": "4.1e+13", "log10_rate_constant_per_s": {"rev-vdW-DF2": [2.7, 4.7, 6.1], "r²SCAN+rVV10": [2.1, 4.2, 5.7], "optB88-vdW": [2.7, 4.7, 6.1], "RPBE": [2.5, 4.5, 6.0], "range": [0.6, 0.5, 0.4], "range_without_RPBE": [0.6, 0.5, 0.4]}}, "backward": {"rev-vdW-DF2_zero_point_change_to_the_top_eV": -0.02, "rev-vdW-DF2_prefactor_over_the_top_at_300_°C_per_s": "1.2e+14", "log10_rate_constant_per_s": {"rev-vdW-DF2": [11.0, 11.6, 12.1], "r²SCAN+rVV10": [11.6, 12.2, 12.5], "optB88-vdW": [11.1, 11.7, 12.2], "RPBE": [11.9, 12.3, 12.7], "range": [0.9, 0.7, 0.6], "range_without_RPBE": [0.6, 0.6, 0.4]}}}, "in_rev-vdW-DF2": {"apart": {"H2O*": "O to 1 Al", "F*": "F to 1 Al", "HF*": "F to 1 Al", "OH*": "O to 2 Al"}, "along_the_path": {"before": {"eV_against_the_top_on_the_structures_mesh": -1.6, "parting_O1–H2_Å": 1.03, "forming_H2–F4_Å": 1.49, "bonded": "O to 1 Al; F to 1 Al"}, "top": {"eV_against_the_top_on_the_structures_mesh": 0.0, "parting_O1–H2_Å": 3.73, "forming_H2–F4_Å": 0.96, "bonded": "O to 1 Al; F to 1 Al"}, "after": {"eV_against_the_top_on_the_structures_mesh": -0.05, "parting_O1–H2_Å": 4.2, "forming_H2–F4_Å": 0.98, "bonded": "O to 1 Al; F to 1 Al"}}, "at_the_top": {"bonds_to_the_slab_Å": {"O1–Al(s)": [1.74], "F4–Al(s)": [2.11]}, "own_bonds_Å": {"O1–H3": 0.97, "H2–F4": 0.96}, "bader_charge_e": -0.99, "bader_charges_e": {"O1": -1.4, "H2": 0.66, "H3": 0.55, "F4": -0.8}, "work_function_eV": {"clean": 4.09, "with_it": 4.12}, "largest_move_of_a_slab_atom_Å": 0.34, "wavenumbers_cm-1": "254i 57 88 104 126 127 173 562 601 637 3310 3750", "structure_Å": "O1 0.00 0.00 1.91; H2 3.70 -0.46 1.69; H3 -0.65 -0.14 2.62; F4 3.06 0.24 1.90; Al(s) -0.34 -0.59 0.31; Al(s) 2.95 1.02 -0.05"}}, "notes_on_the_results": {"doubts": ["The minimum just before the top, with the reactants side by side, lies 0.50 eV below them apart, so the barrier from there is that much higher."]}, "run_times": ["a search for a fragment's poses with the learned potential PET-MAD (118 atoms): 144 s on 16 vCPUs (AMD EPYC).", "a search for a step's saddles with the learned potential PET-MAD (119 atoms): 3,457 s on 16 vCPUs (Intel Xeon).", "rev-vdW-DF2 search for a saddle and its ends in our DFT code, with the learned potential PET-MAD choosing the steps (119 atoms): 1,650 s on 16 vCPUs (AMD EPYC).", "rev-vdW-DF2 relaxation of a slab in our DFT code (115 atoms): 109 s on 16 vCPUs (Intel Xeon).", "rev-vdW-DF2 single point on a slab in our DFT code, with a search for lower electronic states, 3 runs (115 to 119 atoms): 36 to 521 s each on 16 vCPUs (AMD EPYC).", "r²SCAN+rVV10 single point on a slab in our DFT code, with a search for lower electronic states, 2 runs (115 to 119 atoms): 228 to 269 s each on 16 vCPUs (AMD EPYC).", "optB88-vdW single point on a slab in our DFT code, with a search for lower electronic states, 2 runs (115 to 119 atoms): 135 to 256 s each on 16 vCPUs (Intel Xeon).", "RPBE single point on a slab in our DFT code, with a search for lower electronic states, 2 runs (115 to 119 atoms): 61 to 85 s each on 16 vCPUs (AMD EPYC).", "searches for saddles and their ends with a learned potential, and not DFT (119 atoms): 16 s on one shared H100.", "rev-vdW-DF2 force constants of an adsorbate by finite differences in our DFT code (119 atoms): 647 s on 16 vCPUs (AMD EPYC)."]}